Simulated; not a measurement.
{"formula": "ScNi4In8", "space_group": "I4/mmm", "property": "relaxed structure and formation energy", "method": {"name": "r²SCAN", "program": "dft", "known_error": "On alloys and other crystals with few anions or none in our tests, it missed measured formation enthalpies by 0.05 eV per atom and volumes by 1.5% on average. Its competing phases and elements may have used any of our builds. Put on one zero, their energies agreed within 0.13 meV per atom in nine of ten, but about one magnetic run in fifty ended in another state."}, "notes": ["A learned potential took the relaxation's first steps, and DFT finished it. No distortion of lower symmetry was looked for, except any that an order of spins or orbitals brings, so the crystal may be unstable against one.", "The hull is built from a list of measured and predicted phases of these elements, in the same method. Most of those were relaxed by a learned potential and then loosely by DFT, which in a few left the potential's cell as it was.", "In our tests the cohesive energies of 22 transition metals missed by 0.4 eV per atom on average, and a compound carries its elements' errors in proportion.", "The states at the Fermi level are averaged over about 0.1 eV.", "A label such as In1 counts that element's sites, in the structure's order.", "The formation energy is relative to hcp Sc (ferromagnetic in r²SCAN, unlike the real metal; the moments lower that metal by about 40 meV per Sc atom), ferromagnetic fcc Ni and tetragonal In.", "Our list of phases has no other structure of this formula, so none was compared."], "structure": {"cell": {"a": 9.181, "c": 5.618}, "sites": [["Sc", "2a", 0, 0, 0], ["Ni", "8f", 0.25, 0.25, 0.25], ["In", "8i", 0.326, 0, 0], ["In", "8j", 0.2775, 0.5, 0]], "relaxed_in": "r²SCAN", "before_relaxation": {"source": "a guess, made by putting other elements into a known structure and scaling its cell", "space_group": "I4/mmm", "cell": {"a": 9.457, "c": 5.458}, "sites": [["Sc", "2a", 0, 0, 0], ["Ni", "8f", 0.25, 0.25, 0.25], ["In", "8i", 0.3378, 0, 0], ["In", "8j", 0.281, 0.5, 0]]}}, "values": {"formation_energy_eV_per_atom": -0.163, "energy_above_hull_meV_per_atom": 126, "cohesive_energy_eV_per_atom": 3.38, "band_gap_eV": 0.0, "states_at_fermi_level_per_eV_per_atom": 0.39, "unenhanced_sommerfeld_coefficient_mJ_per_K2_per_mol_of_atoms": 0.91, "density_g_per_cm3": 8.4, "volume_Å3_per_atom": 18.21, "magnetic_order": "none", "dimensions_of_bonding": 3, "is_polar": false, "nearest_neighbours_Å": {"Ni–In": 2.7, "Sc–In": 2.99}, "neighbours": {"Sc": "12 In (4 at 2.99 and 8 at 3.47 Å) and 8 Ni at 3.54 Å", "Ni": "8 In (4 at 2.70 and 4 at 2.78 Å), 2 Ni at 2.81 Å and 2 Sc at 3.54 Å [distorted icosahedron]", "In1": "4 Ni at 2.78 Å, 9 In (5 at 2.97 to 3.19 and 4 at 3.60 Å) and 1 Sc at 2.99 Å", "In2": "4 Ni at 2.70 Å, 6 In (2 at 2.89, 2 at 2.97 and 2 at 3.01 Å) and 2 Sc at 3.47 Å [distorted icosahedron]"}, "lowest_mixture_of_other_formulas": [{"formula": "Ni2In3", "space_group": "P-3m1", "share_of_atoms": 0.524, "formation_energy_eV_per_atom": -0.223, "structure_is_from": "the Materials Project"}, {"formula": "ScNi2In7", "space_group": "I4/mmm", "share_of_atoms": 0.35, "formation_energy_eV_per_atom": -0.297, "structure_is_from": "our own calculations"}, {"formula": "Sc3Ni2In4", "space_group": "P-6", "share_of_atoms": 0.126, "formation_energy_eV_per_atom": -0.542, "structure_is_from": "our own calculations"}], "energy_above_that_mixture_meV_per_atom": 126}, "notes_on_the_results": {"notes": ["No lower state came from starting with parallel or opposed spins."]}, "run_times": {"relaxation_and_ground_state": ["The learned potential PET-OMat, first guess at the structure, which DFT may not use (13 atoms): 7 s on 4 vCPUs (Intel Xeon).", "r²SCAN single point, 7 runs (13 atoms): from 15 s (45 k-points, spin-polarised) to 42 s (160 k-points, spin-polarised, light settings) on 4 vCPUs (Intel Xeon), summing to 3.3 min.", "r²SCAN single point, 3 runs (26 atoms, spin-polarised, light settings): from 14 s (80 k-points) to 36 s (96 k-points) on 16 vCPUs (Intel Xeon), summing to 74 s.", "r²SCAN relaxation (13 atoms, 160 k-points, 5 steps): 10 s on 16 vCPUs (Intel Xeon).", "r²SCAN single point with band energies (13 atoms, 180 k-points, bands at 94 k-points): 18 s on 16 vCPUs (Intel Xeon).", "Together these used 41 vCPU-minutes."]}}